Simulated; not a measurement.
{"formula": "Ni2CoSe4", "space_group": "C2/m", "property": "electric field gradients and quadrupole couplings", "method": {"name": "r²SCAN", "program": "our DFT code", "known_error": "In our tests on 74 crystals, none a known magnet or with a U, 83 quadrupole couplings lay typically 10% from the measured ones, but small ones can be far off, and in four salts with nearly degenerate d orbitals Fe's Mössbauer splittings were mostly 1.6 to 3 times too large."}, "notes": ["The gradients are for atoms at rest. Vzz is the tensor's principal value of largest size. A coupling is the size of eQVzz/h, for the isotope's tabulated quadrupole moment Q (Stone, IAEA, INDC(NDS)-0833, 2021). A site's number counts its element's sites in the structure's order.", "The gradient at Ni is less sure than the known error says. In our repeats of gradients over 0.3 × 10²¹ V/m² that passed our other checks, our DFT code's and VASP's sizes differed by over a quarter at 17 of 48 sites of Ni and 12 of 44 of Ir, against 4% of all others.", "The gradients are those of the magnetic state, whose order, uneven filling of the orbitals or slight distortion can give a site a gradient or an asymmetry that the structure's symmetry forbids. Where it makes a site's atoms differ, the largest is given. An NQR line leaves out the hyperfine field of that order, which would split it.", "The remaining notes are on the crystal's structure and ground state.", "Without a U, r²SCAN can turn an insulating sulfide or selenide with moments into a metal, as r²SCAN did GaV₄S₈ in our tests, though most such metals had no gap in HSE06 either.", "r²SCAN can give a metal moments that are too large, or that the real one lacks, and can choose the wrong order."], "caution": "Some of these results are doubtful; see the notes after them.", "values": {"sites": {"Ni": {"Vzz_1e21_V_per_m2": -0.98, "asymmetry": 0.31, "isotope": "61Ni", "quadrupole_coupling_size_MHz": 3.85, "highest_NQR_line_MHz": 1.95}, "Co": {"Vzz_1e21_V_per_m2": 0.85, "asymmetry": 0.78, "Vzz_axis": "at 35° to its shortest bond (to Se)", "isotope": "59Co", "quadrupole_coupling_size_MHz": 8.63, "highest_NQR_line_MHz": 1.73}, "Se1": {"Vzz_1e21_V_per_m2": -7.44, "asymmetry": 0.89}, "Se2": {"Vzz_1e21_V_per_m2": -7.94, "asymmetry": 0.26}}}, "structure": {"cell": {"a": 11.957, "b": 3.628, "c": 6.164, "beta": 119.15}, "sites": [["Ni", "4i", 0.2649, 0, 0.285], ["Co", "2a", 0, 0, 0], ["Se", "4i", 0.117, 0, 0.4489], ["Se", "4i", 0.3681, 0, 0.0246]], "relaxed_in": "r²SCAN", "starting_structure": "a calculated one from the Materials Cloud three-dimensional crystals database, as copied in the data set Massive Atomic Diversity"}, "ground_state": {"method": "r²SCAN", "program": "our DFT code", "energy_above_hull_meV_per_atom": 69, "magnetic_order": "antiferromagnetic"}, "notes_on_the_results": {"notes": ["At Co, a coarser mesh of k-points changes the gradient by 6%.", "By Löwdin's projections, Co's d orbitals hold 7.84 electrons, and dxy + dx²−y² − (dxz + dyz)/2 − dz² is +0.04, with z along the axis of Vzz. These counts move charge from anions to cations, so they compare only between sites with like neighbours, and to about 0.03 electron. A positive imbalance makes Vzz more positive, but uneven p orbitals, which aren't counted, often outweigh it.", "At Ni, Se1 and Se2, a coarser mesh of k-points may change the gradient by up to a quarter, or by 0.04 × 10²¹ V/m² where it is small.", "Where the asymmetry is near 1, Vzz's sign and axis say little.", "The remaining notes are on the crystal's structure and ground state.", "The crystal lies 69 meV per atom above another structure of this formula, one built by analogy with a form of Ni₂CoS₄, in space group Imma.", "In its magnetic order, a distortion strains the crystal by up to 0.4%, which is averaged out in the structure that is given."]}, "run_times": {"this_property": ["Our DFT code, r²SCAN single point with electric field gradients, 2 runs (14 atoms, spin-polarised): 81 s (384 k-points) and 2.0 min (880 k-points) on 16 vCPUs (AMD EPYC).", "Our DFT code, r²SCAN single point (14 atoms, 384 k-points, spin-polarised): 2.4 min on 16 vCPUs (AMD EPYC).", "Together these used 92 vCPU-minutes."]}}